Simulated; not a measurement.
{"series": "AlN with n Mg on cation sites and n Hf on cation sites, in a cell of 48 formula units, as a film at 0% strain", "what_changes": "the number n", "about": "These values are gathered from the members' own records, and the series may have further members that aren't given here. A pair of members is compared in the methods that have both. The methods disagree on it if two put it in opposite orders, each by more than any stated margin, and it's otherwise too close to tell if one is within that margin. Signs are counted likewise. A percentage is null where the mean size is within the margin. Agreement between methods doesn't show that they're right.", "quantities": [{"quantity": "the wurtzite phase's gap, in eV", "methods_and_checks": ["DFT, from structures that the learned potential PET-MAD proposed. Each semilocal functional has its own relaxations, and any other method is a single point on those of r²SCAN+rVV10. A film is a bulk cell, strained from its own composition's stress-free wurtzite phase. The gap counts a defect's level. The nearest checks against measurements follow. The HSE06 gap, against AlScN, AlBN, AlYN and ZnMgO films: 12% off on 13 values (mark 10%); the changes are 39% off; 7 of 8 go the right way. This missed our marks."], "members": [{"member": "n = 0 (Al48N48)", "r²SCAN+rVV10": 4.89, "r²SCAN": 4.9, "PBEsol": 4.11, "LDA": 4.42, "HSE06": 5.63, "G₀W₀@r²SCAN": 6.42}, {"member": "n = 4 (Al40Mg4Hf4N48)", "r²SCAN+rVV10": 3.16, "r²SCAN": 3.18, "PBEsol": 2.71, "LDA": 2.7, "HSE06": 3.95}, {"member": "n = 8 (Al32Mg8Hf8N48)", "r²SCAN+rVV10": 2.66, "r²SCAN": 2.68, "PBEsol": 2.26, "LDA": 2.22, "HSE06": 3.47}], "agreement": {"margin": 0.03, "all methods": {"on_each_member's_sign": {"agree": 3, "disagree": 0}, "on_each_pair's_order": {"agree": 3, "disagree": 0}}, "r²SCAN against r²SCAN+rVV10": {"on_each_member's_sign": {"agree": 3, "disagree": 0}, "on_each_pair's_order": {"agree": 3, "disagree": 0}, "mean_difference": 0.0167, "mean_absolute_difference_as_percent_of_the_mean_size": 0.5, "mean_absolute_difference_in_changes_between_members_as_percent_of_their_mean_size": 0.4}, "PBEsol against r²SCAN+rVV10": {"on_each_member's_sign": {"agree": 3, "disagree": 0}, "on_each_pair's_order": {"agree": 3, "disagree": 0}, "mean_difference": -0.543, "mean_absolute_difference_as_percent_of_the_mean_size": 15.2, "mean_absolute_difference_in_changes_between_members_as_percent_of_their_mean_size": 17.0}, "LDA against r²SCAN+rVV10": {"on_each_member's_sign": {"agree": 3, "disagree": 0}, "on_each_pair's_order": {"agree": 3, "disagree": 0}, "mean_difference": -0.457, "mean_absolute_difference_as_percent_of_the_mean_size": 12.8, "mean_absolute_difference_in_changes_between_members_as_percent_of_their_mean_size": 1.3}, "HSE06 against r²SCAN+rVV10": {"on_each_member's_sign": {"agree": 3, "disagree": 0}, "on_each_pair's_order": {"agree": 3, "disagree": 0}, "mean_difference": 0.78, "mean_absolute_difference_as_percent_of_the_mean_size": 21.8, "mean_absolute_difference_in_changes_between_members_as_percent_of_their_mean_size": 3.1}}}, {"quantity": "the barrier to uniform reversal by the layered hexagonal structure, in meV per formula unit", "methods_and_checks": ["DFT, from structures that the learned potential PET-MAD proposed. Each semilocal functional has its own relaxations, and any other method is a single point on those of r²SCAN+rVV10. A film is a bulk cell, strained from its own composition's stress-free wurtzite phase. A barrier is its top over the starting state, so it leaves out the larger climb from any lower structure on the way. Barriers have no measured values. The nearest checks against measurements follow, for r²SCAN+rVV10. The steepest slope of a uniform reversal's energy against its polarisation, in stress-free cells, against alloy films' coercive fields: 4.0 times as large on 9 values (mark 50%). This missed our marks. In clamped AlScN it's 6 times. Films switch by nuclei and moving walls. That slope's relative changes, against those of coercive fields: the changes are 39% off; 12 of 14 go the right way. This met our marks."], "members": [{"member": "n = 0 (Al48N48)", "r²SCAN+rVV10": 434.9, "r²SCAN": 440.3, "PBEsol": 397.0, "LDA": 405.3, "HSE06": 431.1, "RPA@r²SCAN": 435.8}, {"member": "n = 4 (Al40Mg4Hf4N48)", "r²SCAN+rVV10": 323.4, "r²SCAN": 329.3, "PBEsol": 289.3, "LDA": 292.7, "HSE06": 322.4}, {"member": "n = 8 (Al32Mg8Hf8N48)", "r²SCAN+rVV10": 254.7, "r²SCAN": 263.4, "PBEsol": 222.7, "LDA": 221.1, "HSE06": 257.6}], "agreement": {"margin": 2.0, "all methods": {"on_each_member's_sign": {"agree": 3, "disagree": 0}, "on_each_pair's_order": {"agree": 3, "disagree": 0}}, "r²SCAN against r²SCAN+rVV10": {"on_each_member's_sign": {"agree": 3, "disagree": 0}, "on_each_pair's_order": {"agree": 3, "disagree": 0}, "mean_difference": 6.67, "mean_absolute_difference_as_percent_of_the_mean_size": 2.0, "mean_absolute_difference_in_changes_between_members_as_percent_of_their_mean_size": 1.8}, "PBEsol against r²SCAN+rVV10": {"on_each_member's_sign": {"agree": 3, "disagree": 0}, "on_each_pair's_order": {"agree": 3, "disagree": 0}, "mean_difference": -34.7, "mean_absolute_difference_as_percent_of_the_mean_size": 10.3, "mean_absolute_difference_in_changes_between_members_as_percent_of_their_mean_size": 3.3}, "LDA against r²SCAN+rVV10": {"on_each_member's_sign": {"agree": 3, "disagree": 0}, "on_each_pair's_order": {"agree": 3, "disagree": 0}, "mean_difference": -31.3, "mean_absolute_difference_as_percent_of_the_mean_size": 9.3, "mean_absolute_difference_in_changes_between_members_as_percent_of_their_mean_size": 2.2}, "HSE06 against r²SCAN+rVV10": {"on_each_member's_sign": {"agree": 3, "disagree": 0}, "on_each_pair's_order": {"agree": 3, "disagree": 0}, "mean_difference": -0.633, "mean_absolute_difference_as_percent_of_the_mean_size": 0.8, "mean_absolute_difference_in_changes_between_members_as_percent_of_their_mean_size": 3.7}}}, {"quantity": "the barrier on the lowest free path found, in meV per formula unit", "methods_and_checks": ["DFT, from structures that the learned potential PET-MAD proposed. Each semilocal functional has its own relaxations, and any other method is a single point on those of r²SCAN+rVV10. A film is a bulk cell, strained from its own composition's stress-free wurtzite phase. A barrier is its top over the starting state, so it leaves out the larger climb from any lower structure on the way. On a free path the rows of atoms needn't reverse in step, so its barrier depends on the cell's size. The main method is r²SCAN+rVV10. The other methods have only the saddle that is highest in the main one. Barriers have no measured values. The nearest checks against measurements follow, for r²SCAN+rVV10. The steepest slope of a uniform reversal's energy against its polarisation, in stress-free cells, against alloy films' coercive fields: 4.0 times as large on 9 values (mark 50%). This missed our marks. In clamped AlScN it's 6 times. Films switch by nuclei and moving walls. That slope's relative changes, against those of coercive fields: the changes are 39% off; 12 of 14 go the right way. This met our marks."], "members": [{"member": "n = 0 (Al48N48)", "r²SCAN+rVV10": 95.9, "r²SCAN": 92.2, "PBEsol": 93.6, "LDA": 97.3, "HSE06": 93.0}, {"member": "n = 4 (Al40Mg4Hf4N48)", "r²SCAN+rVV10": 81.3, "r²SCAN": 78.2, "PBEsol": 78.8, "LDA": 81.9, "HSE06": 78.0}, {"member": "n = 8 (Al32Mg8Hf8N48)", "r²SCAN+rVV10": 64.4, "r²SCAN": 62.0, "PBEsol": 63.0, "LDA": 64.8, "HSE06": 61.0}], "agreement": {"margin": 2.0, "all methods": {"on_each_member's_sign": {"agree": 3, "disagree": 0}, "on_each_pair's_order": {"agree": 3, "disagree": 0}}, "r²SCAN against r²SCAN+rVV10": {"on_each_member's_sign": {"agree": 3, "disagree": 0}, "on_each_pair's_order": {"agree": 3, "disagree": 0}, "mean_difference": -3.07, "mean_absolute_difference_as_percent_of_the_mean_size": 3.8, "mean_absolute_difference_in_changes_between_members_as_percent_of_their_mean_size": 4.1}, "PBEsol against r²SCAN+rVV10": {"on_each_member's_sign": {"agree": 3, "disagree": 0}, "on_each_pair's_order": {"agree": 3, "disagree": 0}, "mean_difference": -2.07, "mean_absolute_difference_as_percent_of_the_mean_size": 2.6, "mean_absolute_difference_in_changes_between_members_as_percent_of_their_mean_size": 3.5}, "LDA against r²SCAN+rVV10": {"on_each_member's_sign": {"agree": 3, "disagree": 0}, "on_each_pair's_order": {"agree": 3, "disagree": 0}, "mean_difference": 0.8, "mean_absolute_difference_as_percent_of_the_mean_size": 1.0, "mean_absolute_difference_in_changes_between_members_as_percent_of_their_mean_size": 3.2}, "HSE06 against r²SCAN+rVV10": {"on_each_member's_sign": {"agree": 3, "disagree": 0}, "on_each_pair's_order": {"agree": 3, "disagree": 0}, "mean_difference": -3.2, "mean_absolute_difference_as_percent_of_the_mean_size": 4.0, "mean_absolute_difference_in_changes_between_members_as_percent_of_their_mean_size": 1.6}}}, {"quantity": "the polarisation that reverses by the layered hexagonal structure, in μC/cm²", "methods_and_checks": ["DFT, from structures that the learned potential PET-MAD proposed. Each semilocal functional has its own relaxations, and any other method is a single point on those of r²SCAN+rVV10. A film is a bulk cell, strained from its own composition's stress-free wurtzite phase. The nearest checks against measurements follow, for r²SCAN+rVV10. The polarisation, against the remanent one of AlScN, AlBN, AlYN, AlGdN, GaScN and ZnMgO films: 7% off on 15 values (mark 10%); the changes are 37% off; 6 of 6 go the right way. This met our marks."], "members": [{"member": "n = 0 (Al48N48)", "r²SCAN+rVV10": 134.9, "r²SCAN": 134.7, "PBEsol": 133.8, "LDA": 136.0}, {"member": "n = 4 (Al40Mg4Hf4N48)", "r²SCAN+rVV10": 124.3, "r²SCAN": 124.3, "PBEsol": 123.1, "LDA": 124.8}, {"member": "n = 8 (Al32Mg8Hf8N48)", "r²SCAN+rVV10": 116.4, "r²SCAN": 116.7, "PBEsol": 115.2, "LDA": 116.4}], "agreement": {"margin": 0.3, "all methods": {"on_each_member's_sign": {"agree": 3, "disagree": 0}, "on_each_pair's_order": {"agree": 3, "disagree": 0}}, "r²SCAN against r²SCAN+rVV10": {"on_each_member's_sign": {"agree": 3, "disagree": 0}, "on_each_pair's_order": {"agree": 3, "disagree": 0}, "mean_difference": 0.0333, "mean_absolute_difference_as_percent_of_the_mean_size": 0.1, "mean_absolute_difference_in_changes_between_members_as_percent_of_their_mean_size": 2.7}, "PBEsol against r²SCAN+rVV10": {"on_each_member's_sign": {"agree": 3, "disagree": 0}, "on_each_pair's_order": {"agree": 3, "disagree": 0}, "mean_difference": -1.17, "mean_absolute_difference_as_percent_of_the_mean_size": 0.9, "mean_absolute_difference_in_changes_between_members_as_percent_of_their_mean_size": 0.5}, "LDA against r²SCAN+rVV10": {"on_each_member's_sign": {"agree": 3, "disagree": 0}, "on_each_pair's_order": {"agree": 3, "disagree": 0}, "mean_difference": 0.533, "mean_absolute_difference_as_percent_of_the_mean_size": 0.4, "mean_absolute_difference_in_changes_between_members_as_percent_of_their_mean_size": 5.9}}}]}